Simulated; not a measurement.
{"formula": "BaTi5O11", "space_group": "P2_1/c", "property": "relaxed structure and ground state", "method": {"name": "r²SCAN0", "program": "dft", "in_general": "The crystal is relaxed with density functional theory in a plane-wave PAW code, using r²SCAN0, a hybrid of r²SCAN with a quarter of exact exchange, with spin. DFT starts from a learned potential's guess (PET-MAD or PET-OMat) where that lies near the starting structure, and from the starting structure too where the guess goes far. A few collinear magnetic orders are tried wherever a moment survives, and the relaxation keeps the starting symmetry unless such an order lowers it. All this is at 0 K, for perfectly ordered crystals, without zero-point energy, spin–orbit coupling, a Hubbard U or long-range dispersion forces. Here r²SCAN relaxes each crystal first and searches its magnetic orders. r²SCAN0 then relaxes it again on a coarser k-mesh, and its energy is corrected to the usual mesh by the change that r²SCAN shows between the two. In HSE06, where we tested it, that leaves an error of about 2 meV per atom in an insulator, and up to 20 in a metal. Where both functionals give a crystal no moments and a gap of over 0.15 eV, and r²SCAN shows that the coarser mesh displaces its structure, that is corrected in the same way."}, "structure": {"cell": {"a": 7.495, "b": 13.997, "c": 9.887, "beta": 130.26}, "sites": [["Ba", "4e", 0.0345, 0.0819, 0.2354], ["Ti", "4e", 0.026, 0.6618, 0.6568], ["Ti", "4e", 0.2391, 0.1751, 0.6898], ["Ti", "4e", 0.2959, 0.6616, 0.0517], ["Ti", "4e", 0.4755, 0.5094, 0.731], ["Ti", "4e", 0.4887, 0.174, 0.0699], ["O", "4e", 0.0206, 0.6044, 0.8403], ["O", "4e", 0.0139, 0.7472, 0.007], ["O", "4e", 0.2113, 0.5719, 0.6712], ["O", "4e", 0.2334, 0.2391, 0.8707], ["O", "4e", 0.2472, 0.0872, 0.0251], ["O", "4e", 0.2682, 0.7408, 0.875], ["O", "4e", 0.2815, 0.0833, 0.5847], ["O", "4e", 0.301, 0.5911, 0.2291], ["O", "4e", 0.4787, 0.2409, 0.2422], ["O", "4e", 0.497, 0.0986, 0.9106], ["O", "4e", 0.5058, 0.5745, 0.1072]], "relaxed_in": "r²SCAN0", "starting_structure": "a measured one from the Crystallography Open Database", "before_relaxation": {"space_group": "P2_1/c", "cell": {"a": 7.52, "b": 14.02, "c": 9.933, "beta": 130.18}, "sites": [["Ba", "4e", 0.0321, 0.0826, 0.2329], ["Ti", "4e", 0.0246, 0.6621, 0.6569], ["Ti", "4e", 0.238, 0.1732, 0.6899], ["Ti", "4e", 0.2952, 0.6615, 0.0509], ["Ti", "4e", 0.4775, 0.5087, 0.7308], ["Ti", "4e", 0.4879, 0.1755, 0.0722], ["O", "4e", 0.008, 0.6048, 0.8369], ["O", "4e", 0.0165, 0.7495, 0.0032], ["O", "4e", 0.2071, 0.5734, 0.6672], ["O", "4e", 0.2311, 0.2406, 0.872], ["O", "4e", 0.2501, 0.0863, 0.0269], ["O", "4e", 0.2636, 0.7419, 0.8723], ["O", "4e", 0.2767, 0.0854, 0.5824], ["O", "4e", 0.2968, 0.5913, 0.2313], ["O", "4e", 0.4791, 0.2406, 0.2462], ["O", "4e", 0.4925, 0.0975, 0.9101], ["O", "4e", 0.4975, 0.5753, 0.1025]]}}, "values": {"volume_Å3_per_atom": 11.64, "density_g_per_cm3": 4.64, "formation_energy_eV_per_atom": -3.427, "band_gap_eV": 5.45, "least_direct_gap_eV": 5.45, "magnetic_order": "none"}, "measured": ["Measured at an unlisted temperature: a = 7.520 Å, b = 14.020 Å, c = 9.933 Å and β = 130.18° (Tillmanns, Acta Crystallographica B 25, 1444, 1969; COD 2107200). The relaxed volume is 1.1% smaller. In the measured cell, the relaxed fractional coordinates put every atom within 0.08 Å of its measured place."], "notes_on_the_results": {"notes": ["Relaxed BaTi₅O₁₁: space group P2_1/c, 68 atoms in the primitive cell, 11.64 Å³ per atom, 4.64 g/cm³", "Neighbours: Ba has 12 O at 2.66 to 3.34 Å [1 more O at 3.63 Å]. Ti1, Ti2, Ti3 and Ti4 have 6 O at 1.77 to 2.21 Å [TiO₆ octahedron, uneven bonds, angles 76 to 103°]. Ti5 has 6 O at 1.87 to 1.99 Å [TiO₆ octahedron, angles 82 to 98°]. O1, O4, O6 and O8 have 3 Ti at 1.87 to 2.08 Å and 1 Ba at 2.76 to 3.05 Å. O2 has 3 Ti (2 at 1.91 and 1 at 2.21 Å, the nearest two 131° apart) and 1 Ba at 3.24 Å. O3 has 2 Ti at 1.81 and 1.88 Å (162° apart) and 2 Ba at 2.81 and 3.16 Å. O5 has 3 Ti (1 at 1.94, 1 at 1.98 and 1 at 2.10 Å) and 2 Ba at 3.11 and 3.34 Å. O7 and O11 have 2 Ti at 1.77 to 1.92 Å (105° apart) and 1 Ba at 2.66 to 2.72 Å. O9 has 3 Ti (1 at 1.92, 1 at 1.95 and 1 at 1.99 Å). O10 has 3 Ti (1 at 1.93, 1 at 1.98 and 1 at 2.05 Å) and 1 Ba at 3.14 Å. The shortest Ti–Ti distance is 2.90 Å and Ba–Ti 3.49 Å.", "Formation energy: −3.427 eV per atom, from bcc Ba (space group Im-3m), ω-Ti (space group P6/mmm, ferrimagnetic in the lowest state that our search found in r²SCAN0, unlike the real metal; r²SCAN0 puts this form 99 meV per atom lower than hcp Ti) and O₂ molecules.", "Magnetism: no moments.", "r²SCAN had relaxed the crystal to 11.86 Å³ per atom.", "Band gap (r²SCAN0): 5.45 eV, direct, at the zone-boundary point k = (0.5, 0, 0). On this structure r²SCAN's gap is 3.23 eV, and direct. Here k is in the reciprocal axes of the conventional cell."]}, "run_times": {"this_calculation": ["The learned potential PET-MAD, first guess at the structure, which DFT may not use (68 atoms): 26 s on 4 vCPUs (AMD EPYC).", "r²SCAN single point, 3 runs (68 atoms): from 27 s (12 k-points, spin-polarised) to 34 s (48 k-points) on 16 vCPUs (AMD EPYC), summing to 95 s.", "r²SCAN single point (68 atoms, 4 k-points): 17 s on 4 vCPUs (AMD EPYC).", "r²SCAN relaxation (68 atoms, 12 k-points, 7 steps): 28 s on 16 vCPUs (AMD EPYC).", "r²SCAN0 relaxation (68 atoms, 4 k-points, 6 steps): 2.1 min on 16 vCPUs (AMD EPYC).", "r²SCAN single point with band energies, 2 runs (68 atoms, 12 k-points): 15 s (bands at 5 k-points) and 32 s (bands at 46 k-points) on 16 vCPUs (AMD EPYC).", "r²SCAN0 single point (68 atoms, 8 k-points): 88 s on 32 vCPUs (AMD EPYC).", "Together these used 2.1 vCPU-hours."]}}